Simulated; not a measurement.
{"formula": "WPt6Cu", "space_group": "P4/mmm", "property": "optical response and colour of a metal", "method": {"name": "r²SCAN", "program": "dft", "known_error": "In our tests on 21 metals, its reflectance near 633 nm missed the measured one by 4 percentage points in the median, but by 19 to 28 in copper, TiN and AuAl₂, and in an earlier test by 38 in VN."}, "notes": ["The spectrum is that of independent particles, without local fields or spin–orbit coupling. The free electrons' damping isn't calculated, but taken as 0.1 eV. The transitions between bands are smeared by 0.1 eV, and their lifetimes, which would smooth peaks and dips, are left out.", "A reflectance is a flat surface's at normal incidence, and the colour is that of its mirror reflection in daylight. They and ε are means over polarisations. The film is free-standing and has that mean ε, and the sunlight is AM1.5G. The sphere is far smaller than the wavelength, and a value for a range is a mean over photon energy.", "The lowest plasmon is taken as the first energy at which ε₁ rises through zero with an ε₂ under 2, or under 5 if that zero is sharp."], "caution": "The crystal's structure or ground state is in some doubt; see the notes after the results.", "structure": {"cell": {"a": 3.932, "c": 7.679}, "sites": [["W", "1a", 0, 0, 0], ["Pt", "1c", 0.5, 0.5, 0], ["Pt", "1d", 0.5, 0.5, 0.5], ["Pt", "4i", 0, 0.5, 0.2477], ["Cu", "1b", 0, 0, 0.5]], "relaxed_in": "r²SCAN", "starting_structure": "a calculated one from the Open Quantum Materials Database"}, "values": {"unscreened_plasma_energy_of_free_electrons_eV": 3.41, "least_unscreened_plasma_energy_over_polarisations_eV": 2.86, "polarisation_of_plasmon_and_onset": "across c", "lowest_plasmon_eV": null, "interband_onset_eV": null, "reflectance_percent": {"450 nm": 66, "550 nm": 70, "633 nm": 71, "650 nm": 71}, "permittivity_at_633_nm": {"ε1": -11, "ε2": 55}, "interband_ε2": {"0.5 eV": 57, "0.75 eV": 85, "1 eV": 66, "1.25 eV": 52, "1.5 eV": 45, "2 eV": 51, "3 eV": 21, "5 eV": 6.9}, "plasmonic_quality_−ε1/ε2_at_633_nm": 0.2, "colour_CIELAB": {"L*": 87, "a*": 0, "b*": 4, "C*": 4}, "sunlight_absorbed_by_an_opaque_piece_percent": 32, "daylight_through_a_10_nm_film_percent": 9, "width_of_hyperbolic_range_eV": 0.0, "absorption_of_a_small_sphere_in_water_um2_per_um3": {"400 to 700 nm": 8.4, "700 to 1350 nm": 2.5}, "mean_interband_ε2_from_800_to_2500_nm": 62}, "ground_state": {"method": "r²SCAN", "program": "dft", "energy_above_hull_meV_per_atom": 29, "magnetic_order": "none"}, "notes_on_the_results": {"notes": ["The free electrons' plasma energy is 3.41 eV (3.7 across c and 2.9 along c). The plasmon is given for light polarised across c, where the crystal conducts best. That polarisation's ε₁ first rises through zero at 0.40 eV, but with an ε₂ of 83 that is too damped to count as a plasmon. That polarisation has no plasmon up to 24 eV.", "Up to 8 eV, the mean ε₂ of the transitions between bands has local peaks of 85 at 0.8 eV and 63 at 1.8 eV. For light polarised across c, the ε₂ of the transitions between bands is already over 1 at 0.3 eV, the lowest energy that is looked at, so no onset is given.", "At 633 nm, depending on the polarisation, it reflects 70% across c and 73% along c, a contrast of 3 points.", "The absorption of a small sphere of it in water has no strong, clear peak between 0.5 and 5 eV, but rises to 73 μm² per μm³ by 5 eV. The sphere's plasmon needs ε₁ near −3.5 and a small ε₂.", "From 7.35 eV to 7.84 eV, ε₁ is negative for one polarisation and positive for another, and that is the widest of several such stretches. But to count as hyperbolic it has to be larger in size than ε₂ in both, and no such range is 0.05 eV wide. Within that stretch it comes nearest at 7.68 eV, where ε is 0.43 + 4.5i across c and −0.38 + 4.4i along c.", "The remaining notes are on the crystal's structure and ground state.", "The crystal lies 29 meV per atom above another structure of this formula, one built by analogy with a form of UPt₆Cu, in space group P4/mmm too but with its atoms arranged differently."]}, "run_times": {"this_property": ["r²SCAN single point with independent-particle optics (8 atoms, 486 k-points, 143 bands, k·p interpolation between the k-points): 1.8 min on 4 vCPUs (AMD EPYC)."]}}